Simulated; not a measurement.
{"formula": "Li2AgNiCl6", "space_group": "P1", "property": "magnetic ground state among collinear orders", "method": {"name": "r²SCAN+U (U = 2.4 eV on Ni)", "program": "dft", "known_error": "On oxides and halides with a U in our tests, it told rightly whether a magnet has a net moment or is an antiferromagnet in 158 of 184, missed measured ordered moments by 0.3 μB on average, and gave an order to 10 of 11 that really have none. Its competing phases and elements may have used any of our builds. Put on one zero, their energies agreed within 0.13 meV per atom in nine of ten, but about one magnetic run in fifty ended in another state."}, "notes": ["The moments are spins alone, and a site's is that within a sphere whose radius is about 0.4 of its atom's shortest bond.", "A label such as Cl4 counts that element's sites, in the structure's order."], "caution": "Some of these results are doubtful; see the notes after them.", "structure": {"cell": {"a": 6.178, "b": 6.311, "c": 6.681, "alpha": 63.44, "beta": 89.29, "gamma": 62.49}, "sites": [["Li", "1a", 0, 0, 0], ["Li", "1a", 0.4873, 0.0395, 0.4727], ["Ag", "1a", 0.2863, 0.4277, 0.9096], ["Ni", "1a", 0.7955, 0.417, 0.4234], ["Cl", "1a", 0.0572, 0.2471, 0.1905], ["Cl", "1a", 0.1844, 0.2484, 0.6837], ["Cl", "1a", 0.4068, 0.5457, 0.1857], ["Cl", "1a", 0.5593, 0.5635, 0.6748], ["Cl", "1a", 0.7217, 0.8665, 0.2123], ["Cl", "1a", 0.8609, 0.972, 0.6645]], "relaxed_in": "r²SCAN+U (U = 2.4 eV on Ni)", "starting_structure": "a calculated one from the Alexandria database"}, "values": {"magnetic_order": "antiferromagnetic", "kind_of_order_is_decided_in_this_method": false, "net_moment_μB_per_formula_unit": 0.0, "site_moments_μB": {"Ag": [0.35, -0.35], "Ni": [1.63, -1.63], "Cl4": [0.08, -0.08], "Cl2": [0.07, -0.07], "Cl1": [0.08, -0.08], "Cl3": [0.08, -0.08]}, "list_of_orders_from_another_structure_or_filling": [{"order": "parallel spins on Ni with Ag opposed", "energy_meV_per_magnetic_atom": 0}, {"order": "spins opposed in 2/3 of the Ni–Ni pairs at 6.29 Å and 1/3 at 6.81 Å", "energy_meV_per_magnetic_atom": 65}, {"order": "the ground state's order (spins opposed in 2/3 of the Ni–Ni pairs at 6.29 Å and 2/3 at 6.81 Å)", "energy_meV_per_magnetic_atom": 66}, {"order": "spins opposed in none of the Ni–Ni pairs at 6.29 Å and all at 6.81 Å", "energy_meV_per_magnetic_atom": 109}]}, "ground_state": {"method": "r²SCAN+U", "program": "dft", "energy_above_hull_meV_per_atom": 45}, "notes_on_the_results": {"notes": ["The lowest orders lie so close that the rougher and the final runs rank them differently, so the kind of order isn't decided.", "By their coarse meshes of k-points, the list's energies can be several meV off.", "The runs in the list of orders had another structure, spin state or filling of the orbitals than the ground state, so their energies don't measure the coupling of its spins.", "The crystal's relaxation began in space group R3 with 10 atoms in the primitive cell, and didn't keep that symmetry.", "Spins are parallel out to 6.18 Å, and opposed in all of the Ni–Ni pairs at 6.31 Å and in all at 6.48 Å. The spins form alternating (010) layers, 4.9 Å apart.", "This is the lowest state found from 14 collinear starts. The list's distances and energies, per Ni, are from rougher runs with fewer k-points, on the structure to which parallel spins first relaxed. With the two compared states relaxed and with the full k-points, this state lies 1.5 meV per Ni below the state whose large Ni spins are parallel. The list leaves out further states, from +104 up.", "This order ends lower than in the list, after a relaxation that strains the crystal by up to 5.9% and shifts atoms by up to 0.15 Å.", "Parallel spins gain 94 meV per Ni on leaving the crystal's symmetry, under which the electrons share a degenerate level's orbitals equally. That comes from filling some of those orbitals rather than others, together with the distortion, and mostly from the filling if the atoms hardly move. The comparison of the orders allows for it.", "The electrons with a U may settle in several states, and this is the lowest that a search found in this cell.", "The crystal has moments on Ag, which has no U, and in our tests on such compounds the gap in r²SCAN+U was typically a third of HSE06's."]}}